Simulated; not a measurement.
{"fragment": "SiH3OC(CH3)(CHC(CH3)(O))", "formula": "SiC5H10O2", "face": "IrSi(011)", "about": "Part of a network of reactions for the thermal atomic layer deposition of IrSi on itself. The slab was cut from the crystal at rev-vdW-DF2's lattice (a = 5.556, b = 3.295, c = 6.265 Å), and is 7.4 Å thick, with its lowest 50% of atoms held and Si outermost. In rev-vdW-DF2 it had the lowest surface energy, by only 1 to 3%, of 38 endings of 9 low-index faces that aren't polar, each in its smallest cell, at chemical potentials midway between those of the film's equilibria with its two neighbouring solids. In rev-vdW-DF2's tests of this slab with Cl, CO and an adatom, a finer k-mesh than the energies' moved an energy of adsorption by up to 0.03 eV (1.6%), and more held layers by 0.07 eV (4.1%), where the percentages are of those energies' mean size.", "method": "Plane-wave PAW DFT. rev-vdW-DF2 made the structures and vibrations, from starts that learned potentials proposed, and r²SCAN+rVV10, optB88-vdW and RPBE are single points on those structures. optB88-vdW is close kin to rev-vdW-DF2, so their agreement shows little, and RPBE has no dispersion, so it binds large fragments too weakly. A star marks what is adsorbed. Each fragment is alone in its cell on a clean face, where a film that grows is crowded and rough. Energies are electronic, with no zero-point energy unless they say so. The slab is Ir48Si48, with its lowest 48 atoms held, in a cell of 1.57 nm² by 25 Å, with a dipole correction. Its k-mesh is 2×2 shifted for structures and 2×2 shifted for energies, which are extrapolated from a Gaussian smearing of 0.2 eV. Each energy had a search for lower electronic states. rev-vdW-DF2's also tested for a magnet, and the other methods have spin only where it found one. Free molecules and solids were relaxed in rev-vdW-DF2 too, in cells and meshes of their own, and each method has one cutoff for them and the slab. Atoms count as bonded within 1.22 times the sum of their covalent radii plus 0.1 Å, and hollows of different stacking aren't told apart. Wavenumbers are with the slab held still, so by the reduced mass the stretch of a bond to one of its atoms is too low, by up to about half where that atom is much the lighter.", "search": "The learned potential PET-MAD relaxed 112 starts, which were made by bringing the free molecule down onto the face, so a form that lies behind a barrier isn't among them. It then tried 96 changes to the lowest. Another learned potential relaxed 144 more starts. DFT relaxed 5 of the proposed structures.", "known_errors": ["Against 9 binding energies of H, O and small molecules on Ru, Rh and Ir, derived from measurements, the mean absolute error was 0.33 eV (29% of the mean size) in rev-vdW-DF2, 0.49 (43%) in r²SCAN+rVV10, 0.33 (29%) in optB88-vdW and 0.29 (25%) in RPBE. In rev-vdW-DF2, all of them were too strong. RPBE's error is mostly that of NH₃ and two alkanes, which it binds too weakly or not at all. In rev-vdW-DF2, 7 differences between them of over 0.2 eV (0.61 on average) were 25% off, and 100% had the right sign. So rev-vdW-DF2 missed our pass mark (0.2 eV and 25%, with differences under 50% off and 85% right in sign). Trends between faces are barely tested. No measured case had a halogen, a precursor or a large ligand, or was on Mo or a compound.", "A random 75 early fragments were searched again, about three times as hard and from another seed. In rev-vdW-DF2 that found a state over 0.1 eV lower (3% of a mean formation energy) in 6 of them, by at most 0.8 eV. The larger ones among them had had about 50 to 65 starts on PET-MAD, where later ones have 112."], "first_starts_that_became_something_else_on_PET-MAD": {"SiH2OC(CH3)(CHC(CH3)(O))* + H*": 18, "SiHOC(CH3)(CHC(CH3)(O))* + 2 H*": 1}, "adsorption_energy_eV": {"reaction": "SiH3OC(CH3)(CHC(CH3)(O))(g) → SiH3OC(CH3)(CHC(CH3)(O))*", "rev-vdW-DF2": -1.82, "r²SCAN+rVV10": -2.21, "optB88-vdW": -1.78, "RPBE": -0.04, "range": "2.17 eV, 148% of their mean size (0.43 eV without RPBE)", "signs": "agree"}, "formation_energy_eV": {"reaction": "5 CH4(g) + 2 H2O(g) + SiH4(g) → SiH3OC(CH3)(CHC(CH3)(O))* + 9 H2(g)", "rev-vdW-DF2": 3.33, "r²SCAN+rVV10": 3.63, "optB88-vdW": 3.22, "RPBE": 6.16, "range": "2.94 eV, 72% of their mean size (0.41 eV without RPBE)", "signs": "agree"}, "desorption": {"about": "Whole, by detailed balance with an ideal gas, assuming that every collision sticks with no barrier, on 15 sites a nm². It may react sooner. The adsorbate's atoms vibrate harmonically on a rigid slab, with imaginary modes and those under 50 cm⁻¹ raised to that, which understates the entropy of what is loosely bound.", "°C": [200, 300, 400], "rev-vdW-DF2_zero_point_change_on_adsorbing_eV": -0.02, "free_energy_of_adsorption_at_10_Pa_eV": {"rev-vdW-DF2": [-0.34, -0.03, 0.28], "r²SCAN+rVV10": [-0.72, -0.41, -0.1], "optB88-vdW": [-0.3, 0.02, 0.32]}, "log10_rate_constant_per_s": {"rev-vdW-DF2": [0.3, 3.6, 5.9], "r²SCAN+rVV10": [-3.9, 0.2, 3.0], "optB88-vdW": [0.7, 4.0, 6.2], "range": [4.6, 3.8, 3.2]}, "unbound_at_this_structure_or_too_weakly_bound_for_a_rate_in": ["RPBE"]}, "in_rev-vdW-DF2": {"bonded": "C to 1 Ir; O to 1 Si; C to 1 Si", "bonds_to_the_slab_Å": {"C5–Ir(s)": [2.25], "O6–Si(s)": [1.71], "C7–Si(s)": [2.18]}, "own_bonds_Å": {"C1–C5": 1.52, "C5–O6": 1.44, "C5–C7": 1.51, "C7–C9": 1.39, "C9–C10": 1.49, "C9–O14": 1.35, "O14–Si15": 1.69, "Si15–H16": 1.49, "Si15–H17": 1.48, "Si15–H18": 1.53}, "bader_charge_e": -0.86, "bader_charges_e": {"C1": 0.03, "C5": 0.39, "O6": -1.28, "C7": -0.3, "C9": 0.56, "C10": 0.02, "O14": -1.36, "Si15": 2.72}, "work_function_eV": {"clean": 4.95, "with_it": 4.34}, "d_band_centre_of_the_bonded_atoms_when_clean_eV": -2.08, "largest_move_of_a_slab_atom_Å": 0.16, "wavenumbers_cm-1": "53 61 86 105 134 143 147 182 226 232 241 290 312 338 389 435 480 494 584 659 670 691 729 776 812 860 876 894 906 972 1008 1014 1021 1056 1144 1230 1322 1342 1360 1399 1405 1415 1422 1506 1810 2144 2216 2902 2932 2974 2986 2990 2999 3081", "poses_and_their_eV_above_it_on_the_structures_mesh": [["C to 1 Ir; O to 1 Si; C to 1 Si", 0.0], ["O to 1 Si; C to 1 Si", 0.09], ["O to 1 Si; C to 1 Si", 0.14], ["C to 1 Ir and 1 Si; O to 1 Si (×2); C to 1 Ir (×2)", 0.25]], "structure_Å": "C1 0.00 0.00 2.17; H2 0.70 0.74 1.76; H3 0.44 -1.00 2.06; H4 -0.14 0.21 3.25; C5 -1.35 0.10 1.49; O6 -1.88 1.41 1.74; C7 -2.24 -1.05 1.93; H8 -1.66 -1.99 1.92; C9 -3.45 -1.10 2.61; C10 -4.37 0.04 2.91; H11 -5.33 -0.12 2.40; H12 -4.57 0.04 3.99; H13 -3.93 0.99 2.61; O14 -3.97 -2.29 2.98; Si15 -3.32 -3.84 2.81; H16 -2.10 -3.93 3.65; H17 -4.42 -4.73 3.28; H18 -2.91 -4.15 1.36; Ir(s) -1.28 -0.13 -0.75; Si(s) -1.97 2.04 0.15; Si(s) -3.24 -1.29 0.01"}, "run_times": ["a search for a fragment's poses with the learned potential PET-MAD (114 atoms): 2,790 s on 16 vCPUs (Intel Xeon).", "relaxations with a learned potential, and not DFT (114 atoms): 42 s on one shared H100.", "rev-vdW-DF2 relaxation of a slab, 6 runs (96 to 114 atoms): 55 to 400 s each on 16 vCPUs (AMD EPYC, Intel Xeon).", "rev-vdW-DF2 single point on a slab, with a search for lower electronic states, 4 runs (96 to 114 atoms): 29 to 963 s each on 16 vCPUs (AMD EPYC, Intel Xeon).", "r²SCAN+rVV10 single point on a slab, with a search for lower electronic states, 2 runs (96 to 114 atoms): 116 to 355 s each on 16 vCPUs (AMD EPYC, Intel Xeon).", "optB88-vdW single point on a slab, with a search for lower electronic states, 2 runs (96 to 114 atoms): 31 to 59 s each on 16 vCPUs (AMD EPYC).", "RPBE single point on a slab, with a search for lower electronic states, 2 runs (96 to 114 atoms): 21 to 30 s each on 16 vCPUs (AMD EPYC).", "rev-vdW-DF2 force constants of an adsorbate by finite differences in the DFT code, 3 runs (114 atoms): 761 to 1,403 s each on 16 vCPUs (AMD EPYC, Intel Xeon)."]}